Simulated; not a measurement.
{"formula": "CsNaGe2Cl6", "space_group": "C2/c", "property": "relaxed structure and formation energy", "method": {"name": "r²SCAN+rVV10", "program": "dft"}, "notes": ["The hull is built from a list of measured and predicted phases of these elements, in the same method. Most of those were relaxed by a learned potential and then loosely by DFT, which in a few left the potential's cell as it was.", "A label such as Cl1 counts that element's sites, in the structure's order.", "The formation energy is relative to bcc Cs, bcc Na, diamond Ge and Cl₂ molecules.", "Our list of phases has no other structure of this formula, so none was compared.", "The gap of a halide in r²SCAN+rVV10 is typically 25 to 35% too narrow, by our tests."], "caution": "Some of these results are doubtful; see the notes after them.", "structure": {"cell": {"a": 8.976, "b": 16.246, "c": 10.525, "beta": 128.24}, "sites": [["Cs", "4e", 0, 0.082, 0.25], ["Na", "4e", 0, 0.8005, 0.25], ["Ge", "8f", 0.0539, 0.3795, 0.1207], ["Cl", "8f", 0.1511, 0.2427, 0.1262], ["Cl", "8f", 0.1478, 0.0827, 0.6485], ["Cl", "8f", 0.1147, 0.4256, -0.048]], "relaxed_in": "r²SCAN+rVV10", "before_relaxation": {"source": "a calculated one from the Alexandria database", "space_group": "C2/c", "cell": {"a": 11.421, "b": 15.302, "c": 10.022, "beta": 118.82}, "sites": [["Cs", "4e", 0, 0.0952, 0.25], ["Na", "4e", 0, 0.7718, 0.25], ["Ge", "8f", 0.1424, 0.4126, 0.1845], ["Cl", "8f", 0.1168, 0.2747, 0.0618], ["Cl", "8f", 0.1193, 0.1037, 0.6526], ["Cl", "8f", 0.1696, 0.4998, 0.0104]]}}, "values": {"formation_energy_eV_per_atom": -1.469, "energy_above_hull_meV_per_atom": 48, "cohesive_energy_eV_per_atom": 3.26, "band_gap_eV": 3.98, "gap_is_direct": false, "least_direct_gap_eV": 4.05, "density_g_per_cm3": 2.83, "volume_Å3_per_atom": 30.14, "magnetic_order": "none", "dimensions_of_bonding": 3, "is_polar": false, "nearest_neighbours_Å": {"Ge–Cl": 2.28, "Na–Cl": 2.71, "Cs–Cl": 3.44}, "neighbours": {"Cs": "8 Cl at 3.44 to 3.85 Å [2 more Cl at 4.52 Å]", "Na": "8 Cl (4 at 2.71 to 2.87 and 4 at 3.37 to 3.54 Å) [2 more Cl at 4.05 Å]", "Ge": "3 Cl (1 at 2.28, 1 at 2.32 and 1 at 2.38 Å) [GeCl₃ trigonal pyramid]", "Cl1": "1 Ge at 2.38 Å, 2 Na at 2.71 and 3.37 Å and 1 Cs at 3.54 Å", "Cl2": "1 Ge at 2.32 Å, 1 Na at 2.87 Å and 2 Cs at 3.44 and 3.53 Å", "Cl3": "1 Ge at 2.28 Å, 1 Na at 3.54 Å and 1 Cs at 3.85 Å"}, "shortest_distances_of_other_pairs_Å": {"Ge–Ge": 3.41, "Na–Ge": 3.58}, "lowest_mixture_of_other_formulas": [{"formula": "CsGeCl3", "space_group": "R3m", "share_of_atoms": 0.5, "formation_energy_eV_per_atom": -1.599, "structure_is_from": "the Materials Project"}, {"formula": "GeCl4", "space_group": "P2_1/c", "share_of_atoms": 0.25, "formation_energy_eV_per_atom": -1.155, "structure_is_from": "the Materials Project"}, {"formula": "NaCl", "space_group": "Fm-3m", "share_of_atoms": 0.2, "formation_energy_eV_per_atom": -2.147, "structure_is_from": "the Materials Project"}, {"formula": "Ge", "share_of_atoms": 0.05}], "energy_above_that_mixture_meV_per_atom": 48}, "notes_on_the_results": {"notes": ["DFT reaches this structure both by itself and after a learned potential has taken the relaxation's first steps. No distortion of lower symmetry was looked for, except any that an order of spins or orbitals brings, so the crystal may be unstable against one.", "The crystal's relaxation moved far from the starting structure.", "Through its 8 Cl, Na shares faces with 2 Ge, edges with 2 Na, and corners with 2 Ge. Through its 3 Cl, Ge shares a face with 1 Na, and a corner with 1 Na. That count leaves out Cs.", "No moments survive from a start with parallel spins.", "The band gap is indirect, from Γ to a point near k = (0.38, 0.92, −0.17). The least direct gap lies at a point near k = (0, 0.83, 0). Here k is in the reciprocal axes of the conventional cell."], "on_the_method": {"known_error": "On compounds with a large volume per atom in our tests, it missed measured formation enthalpies by 0.06 eV per atom and volumes by 1.7% on average. Its competing phases and elements may have used any of our builds. Put on one zero, their energies agreed within 0.13 meV per atom in nine of ten, but about one magnetic run in fifty ended in another state."}}, "run_times": {"relaxation_and_ground_state": ["The learned potential PET-MAD, first guess at the structure, which DFT may not use (20 atoms): 15 s on 4 vCPUs (AMD EPYC).", "r²SCAN+rVV10 single point, 3 runs (20 atoms): from 14 s (20 k-points, spin-polarised) to 27 s (80 k-points) on 16 vCPUs (Intel Xeon), summing to 65 s.", "r²SCAN+rVV10 relaxation, 4 runs (20 atoms): from 10 s (12 k-points, 2 steps) to 29 s (20 k-points, 10 steps) on 16 vCPUs (Intel Xeon), summing to 73 s.", "r²SCAN+rVV10 single point with band energies, 3 runs (20 atoms, 3×3×3 k-mesh): from 7 s (bands at 30 k-points) to 27 s (bands at 53 k-points) on 16 vCPUs, summing to 47 s.", "Together these used 50 vCPU-minutes."]}}